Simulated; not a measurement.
{"formula": "Hf4Mn3Cu", "space_group": "Pmmm", "property": "magnetocrystalline anisotropy and orbital moments", "method": {"name": "r²SCAN with spin–orbit coupling, in the projected form, by second variation, summed by tetrahedra", "program": "dft", "known_error": "On 20 ferromagnetic metals in our tests, given their measured structures and orders, it had the measured easy direction for 16 and the anisotropy constant within a factor of two for 10, but another order can reverse its sign. r²SCAN has no unique form for spins that can tilt. On 60 random magnets with small cells, in the DFT code but with smearing, older PAW data and coarser k-meshes, the spin–orbit part in its multicollinear form, which we trust less, differed from the projected form's by a median of 21%, and had the other sign for 6. In the projected form, second variation came within 10% of self-consistent runs for 56 of the 58 of those that had both."}, "notes": ["The anisotropy field is 2K/M, the magnetic hardness is √(K/μ₀M²), and the bound on the energy product is for a coercivity as large as that field.", "With so heavy an element, second variation can be a third off a self-consistent result.", "The anisotropy is for 0 K, and includes the dipolar energy. We haven't tested the orbital moments against measurements.", "An element's sites are numbered as they come in the structure.", "The remaining notes are on the crystal's structure and ground state.", "r²SCAN can give a metal moments that are too large, or that the real one lacks, and can choose the wrong order.", "r²SCAN's large moments on Mn made several metals' volumes over 5% too large in our tests."], "structure": {"cell": {"a": 3.278, "b": 4.585, "c": 9.187}, "sites": [["Hf", "1a", 0, 0, 0], ["Hf", "1c", 0, 0, 0.5], ["Hf", "2r", 0, 0.5, 0.2531], ["Mn", "1f", 0.5, 0.5, 0], ["Mn", "2s", 0.5, 0, 0.2418], ["Cu", "1h", 0.5, 0.5, 0.5]], "relaxed_in": "r²SCAN", "starting_structure": "a calculated one from the Alexandria database"}, "values": {"anisotropy_constant_MJ_per_m3": 5.18, "anisotropy_energy_meV_per_magnetic_atom": 1.5, "easy_axis": "a", "hard_axis": "c", "direction_is_clear_of_the_k_point_error": true, "anisotropy_field_T": 26, "magnetic_hardness_parameter": 5.08, "bound_on_the_energy_product_kJ_per_m3": 50, "spin_magnetisation_T": 0.5, "orbital_moments_μB": {"spins along a": {"Hf1": -0.08, "Hf2": -0.059, "Hf3": -0.065, "Mn1": -0.047, "Mn2": -0.051, "Cu": 0.01}, "spins along b": {"Hf1": -0.068, "Hf2": -0.076, "Hf3": -0.057, "Mn1": -0.035, "Mn2": -0.047, "Cu": 0.008}}}, "ground_state": {"method": "r²SCAN", "program": "dft", "energy_above_hull_meV_per_atom": 134, "magnetic_order": "ferromagnetic"}, "notes_on_the_results": {"notes": ["Spin–orbit coupling is added to the collinear state by second variation. In r²SCAN the spin moments within atomic spheres are Hf1 −0.48, Hf2 −0.39, Hf3 −0.42, Mn1 3.16, Mn2 3.03, Cu −0.06 μB. The magnetic atoms are taken to be those of Mn1 and Mn2.", "The easiest direction is a. Spins along b cost 1.49 meV per magnetic atom more, and along c, the hardest, 1.68. The barrier between the first two is K = 5.18 MJ/m³, to within about 0.60 from the k-points and how they are summed.", "In meV per magnetic atom, the energy along b less that along a is made of +1.14 from spin–orbit coupling in second variation with smearing, +0.35 from removing the smearing and +0.01 from the dipolar fields between the atoms (without a sample's shape). Half the change in each element's spin–orbit energy is Hf +1.16, Mn −0.03, Cu −0.08. That splits what two elements cause together equally between them, and would add up to the first part if second order were exact.", "Orbital moments are means over a site's atoms, projected on orthogonalised (Löwdin) atomic orbitals, in second variation, and positive where parallel to the atom's spin.", "The dipolar part is summed over the spin density of the run without spin–orbit coupling. It leaves out each atom's field on itself, taking an atom to be all the points that lie nearest to it.", "In its projected form, r²SCAN sees the spin density only along the direction that is being tested, so a tilt of the spins away from that direction has no exchange field.", "The finest k-mesh has 6,912 points. The directions' energies are summed on it by tetrahedra, which have no smearing but converge more slowly with the k-mesh. The density, the spin and orbital moments and the elements' shares have a Gaussian smearing of 0.1 eV. The PAW data and the cutoff, of 528 eV, are the defaults of the DFT code.", "The remaining notes are on the crystal's structure and ground state.", "The search of magnetic orders also led to another form, with space group P2/m and 17.61 Å³ per atom, which is 4 meV per atom lower."]}, "run_times": {"this_property": ["r²SCAN single point (8 atoms, 256 k-points, spin-polarised): 49 s on 4 vCPUs (Intel Xeon).", "NumPy and SciPy, dipolar sum over the spin density: 5 s on 4 vCPUs (Intel Xeon).", "r²SCAN single point with force-theorem magnetic anisotropy, continued from the converged state, 3 runs (8 atoms, 256 k-points, spin-polarised): from 1.8 min to 14 min (6,912-point k-mesh for the non-self-consistent bands) on 4 vCPUs (Intel Xeon), summing to 22 min.", "Together these used 93 vCPU-minutes."]}}